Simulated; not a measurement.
{"material": "amorphous SiO₂/largely crystalline HfO₂ with an oxide layer of 75% B and 25% Hg", "family": "dipole layers between amorphous silica and largely crystalline hafnia", "design": {"dopant": "Hg", "codopant": "B", "share": 75}, "added_cations_1e14_per_cm2": {"B": 5.44, "Hg": 1.81}, "method": "Learned potentials made this structure. NEP89 quenched the two films, and PET-MAD relaxed them, and then, with every mass set to 25 u, melted the middle of the stack at 5000 K, held it at 3200 K for 4.5 ps, cooled it to 1400 K in 9 ps and then to 100 K, and relaxed it. r²SCAN at 500 eV (PAW, Γ point, dipole correction) then relaxed it for up to 12 steps, towards 0.12 eV/Å. Atoms tagged 0 stayed where the potentials put them, and those tagged 2 moved as one body. The undoped stacks' and crystalline oxides' values were calculated beforehand in the DFT code, with the same PAW files. A threshold shift is the vacuum step of a blank, which is the same stack with a layer of HfO₂, less this stack's.", "check_against_measurements": "This method missed its check: for six elements, differences between mean shifts were 0.32 V off, where 0.25 was allowed and predicting no change gives 0.44. That supports a large change's direction, and not its size. The other quantities are unchecked. No measured shift was compared for B. No measured shift was compared for Hg.", "limits": "There is no silicon channel, gate metal or fixed charge, and the layer was put at the interface by hand. The potentials have no explicit long-range electrostatics. PET-MAD's energies favour large dipoles more than r²SCAN's do, so it probably exaggerates differences between layers. The slab's free faces can set its gap. The melt's height is fixed by an assumed volume for each oxide, which the added thickness mostly repeats.", "note": "This is one small glass. Its step scatters from glass to glass by 0.6 to 1.2 V, depending on the layer, so only the mean of many is a prediction. A state's shares are as the DFT code divides it among the atoms, and another division would give other shares.", "zero_of_the_shifts": "The blank only adds HfO₂ to HfO₂, which should shift nothing, yet its vacuum step lies 0.26 ± 0.05 V from that of the stack with no layer, for an unknown cause. So the zero of these shifts is unsure by about that much, and those from the blank were mostly more negative than the measured ones.", "threshold_shift_of_all_cells_V": {"mean": -0.563, "standard_error": 0.1, "cells": 96, "mean_from_the_stack_with_no_layer": -0.303}, "left_out_of_the_mean_because": "the gap was under 0.2 eV", "r2SCAN": {"vacuum_step_hafnia_less_silica_eV": -0.552, "slab_gap_eV": 0.02, "highest_filled_state_shares": {"O": 0.37, "Si": 0.01, "Hf": 0.01, "B": 0.01, "Hg": 0.61}, "lowest_empty_state_shares": {"O": 0.96, "Si": 0.01, "Hf": 0.03, "B": 0.0, "Hg": 0.0}, "threshold_shift_V": -1.354, "largest_force_left_eV_per_angstrom": 0.113, "dopants": {"B": {"effective_coordination_number": 2.96, "oxygen_bond_angstrom": 1.37, "share_of_its_oxygens_on_Si": 0.29, "share_of_its_oxygens_on_Hf": 0.71}, "Hg": {"effective_coordination_number": 6.72, "oxygen_bond_angstrom": 2.701, "share_of_its_oxygens_on_Si": 0.8, "share_of_its_oxygens_on_Hf": 0.2}}, "Si_O_Si_bridges": 44, "oxygens_on_one_Si": 8, "O_O_bonds": 0}, "structure_from_the_learned_potentials": {"cell_angstrom": [10.5, 10.5, 29.0], "elements": "O O O O O Si O Si O O O O Si O Si O Si O Si O O O O Si O Si Si Si O Si O O O Si O Si Si O Si Si O O Si O O Si O Si O O O O O O O Si Si O O O O Si O O O O O O Si O O Si O Hf O O O O Hf Hf O O Hf O O Hf O O Hf O Hf O O O O O Hf O Hf O O O O O O O Hf O O O Hf Hf Hf O O Hf O Hf Hf O O O Hf Hf Hf O O O O O O Hf Hf Hf O O Hf O O O O O O Hf O O B Hg B O O O B B O O Hg B O B O O O", "tags": "0001011101010110011000000001011011100000001011011100110001011111101111011222212112112211212122221211222212212112211212122211112221121112111112121111111111111111111", "positions_angstrom": [[1.98, 3.914, 8.069], [7.871, 2.614, 8.186], [5.545, 5.747, 6.69], [4.503, 7.611, 9.934], [4.013, 0.08, 6.11], [2.308, 1.929, 11.576], [3.435, 5.227, 10.43], [0.856, 4.148, 13.302], [9.98, 6.447, 5.309], [8.536, 2.085, 12.718], [4.756, 4.007, 8.458], [4.032, 0.6, 14.76], [0.583, 4.335, 8.798], [6.629, 9.002, 10.444], [3.628, 8.319, 11.103], [0.914, 9.46, 9.048], [7.845, 2.907, 6.571], [1.356, 2.819, 12.503], [2.034, 10.476, 9.623], [8.814, 4.104, 6.05], [8.344, 1.584, 5.736], [6.611, 7.559, 8.368], [1.002, 4.284, 5.655], [5.262, 9.753, 6.726], [1.362, 9.98, 6.534], [8.335, 0.04, 6.258], [10.143, 5.045, 6.149], [8.208, 0.766, 11.855], [5.351, 8.254, 6.103], [5.648, 3.935, 12.724], [9.071, 9.982, 12.355], [2.798, 0.661, 8.362], [9.805, 4.385, 12.907], [6.261, 9.282, 12.008], [3.202, 1.027, 12.567], [9.176, 7.733, 5.947], [5.084, 4.227, 6.889], [10.095, 8.07, 7.244], [2.203, 3.553, 6.48], [0.196, 9.522, 7.599], [6.27, 3.27, 6.321], [4.989, 9.603, 8.314], [5.212, 1.814, 14.97], [9.394, 0.018, 7.513], [8.568, 1.143, 10.291], [4.253, 3.897, 10.039], [2.123, 1.965, 6.176], [2.093, 5.772, 11.128], [6.63, 0.365, 12.1], [5.479, 3.778, 11.093], [6.756, 10.362, 6.598], [8.835, 9.25, 5.329], [2.353, 7.371, 11.34], [4.725, 8.764, 12.266], [10.26, 2.956, 8.971], [2.582, 0.539, 6.763], [6.294, 7.138, 6.82], [3.112, 9.709, 10.511], [7.734, 7.048, 6.139], [4.565, 5.022, 13.298], [8.47, 3.715, 10.66], [8.511, 3.662, 12.31], [7.198, 4.387, 12.872], [1.709, 5.343, 12.619], [1.346, 1.032, 10.622], [10.331, 5.324, 7.751], [3.263, 2.674, 10.483], [0.899, 5.219, 10.126], [8.772, 2.575, 9.541], [5.4, 2.548, 13.519], [3.7, 4.014, 6.072], [5.676, 8.482, 9.271], [6.507, 0.951, 15.381], [1.763, 7.399, 22.164], [5.26, 0.716, 23.691], [0.012, 1.029, 21.865], [5.259, 3.523, 23.629], [1.74, 2.558, 19.977], [8.763, 2.149, 22.159], [6.18, 10.296, 19.652], [1.35, 5.126, 19.854], [1.76, 0.716, 23.686], [3.109, 4.25, 19.616], [1.841, 0.676, 16.822], [5.264, 8.776, 23.637], [5.264, 7.4, 22.168], [4.459, 8.565, 16.309], [8.984, 7.355, 17.809], [3.513, 10.064, 23.263], [3.39, 5.975, 18.242], [0.014, 10.066, 23.261], [5.188, 4.293, 19.249], [3.512, 1.03, 21.871], [8.763, 5.963, 23.689], [5.258, 5.962, 23.691], [7.016, 8.808, 21.686], [1.788, 4.876, 16.575], [0.012, 6.282, 21.869], [8.132, 1.014, 16.622], [5.938, 6.466, 17.582], [1.761, 5.962, 23.684], [3.512, 6.283, 21.869], [1.759, 3.523, 23.624], [7.012, 6.284, 21.876], [0.02, 4.182, 17.589], [3.506, 3.552, 21.674], [0.01, 4.812, 23.253], [9.977, 0.625, 17.366], [0.012, 8.803, 21.683], [7.161, 1.076, 18.376], [0.103, 3.586, 19.574], [3.508, 4.813, 23.255], [5.261, 2.148, 22.162], [0.581, 9.342, 16.172], [6.888, 8.744, 18.646], [7.014, 10.066, 23.267], [5.488, 1.809, 20.124], [1.761, 2.148, 22.155], [7.145, 6.769, 19.159], [1.766, 8.774, 23.632], [8.761, 3.524, 23.628], [0.007, 3.554, 21.67], [2.717, 9.63, 15.989], [4.941, 4.542, 17.117], [9.599, 7.797, 15.809], [5.349, 7.178, 20.073], [7.01, 3.557, 21.676], [7.012, 1.034, 21.877], [8.764, 8.775, 23.641], [6.796, 3.574, 17.373], [4.496, 9.716, 19.018], [7.01, 4.813, 23.26], [6.901, 3.087, 19.352], [4.421, 7.766, 18.298], [8.795, 2.713, 15.938], [8.767, 0.717, 23.688], [8.613, 4.456, 16.825], [2.895, 3.655, 17.695], [8.337, 9.44, 15.946], [0.559, 7.746, 18.943], [1.082, 4.126, 14.879], [3.521, 8.806, 21.681], [9.492, 8.145, 13.833], [8.764, 7.402, 22.169], [0.954, 6.814, 16.73], [2.456, 8.387, 17.719], [4.63, 5.232, 14.676], [6.403, 8.861, 15.921], [1.332, 7.629, 17.81], [4.644, 2.792, 16.064], [5.805, 5.158, 15.312], [8.889, 5.956, 15.612], [0.58, 0.12, 16.83], [9.704, 7.518, 18.951], [7.29, 8.507, 13.003], [2.376, 9.73, 13.995], [9.096, 7.04, 10.568], [8.664, 8.856, 13.07], [8.826, 2.525, 20.025], [3.172, 0.276, 13.693], [8.94, 7.416, 20.081], [8.146, 4.927, 18.952], [3.514, 5.372, 15.512]]}, "structure_after_r2SCAN": {"cell_angstrom": [10.5, 10.5, 29.0], "elements": "O O O O O Si O Si O O O O Si O Si O Si O Si O O O O Si O Si Si Si O Si O O O Si O Si Si O Si Si O O Si O O Si O Si O O O O O O O Si Si O O O O Si O O O O O O Si O O Si O Hf O O O O Hf Hf O O Hf O O Hf O O Hf O Hf O O O O O Hf O Hf O O O O O O O Hf O O O Hf Hf Hf O O Hf O Hf Hf O O O Hf Hf Hf O O O O O O Hf Hf Hf O O Hf O O O O O O Hf O O B Hg B O O O B B O O Hg B O B O O O", "tags": "0001011101010110011000000001011011100000001011011100110001011111101111011222212112112211212122221211222212212112211212122211112221121112111112121111111111111111111", "positions_angstrom": [[1.98, 3.914, 8.069], [7.871, 2.614, 8.186], [5.545, 5.747, 6.69], [4.532, 7.645, 9.972], [4.013, 0.08, 6.11], [2.276, 2.012, 11.531], [3.426, 5.333, 10.326], [0.852, 4.202, 13.251], [9.98, 6.447, 5.309], [8.4, 2.278, 12.703], [4.756, 4.007, 8.458], [4.054, 0.906, 14.719], [0.583, 4.335, 8.798], [6.642, 9.068, 10.433], [3.639, 8.361, 11.118], [0.914, 9.46, 9.048], [7.845, 2.907, 6.571], [1.291, 2.821, 12.507], [2.032, 10.487, 9.625], [8.814, 4.104, 6.05], [8.344, 1.584, 5.736], [6.611, 7.559, 8.368], [1.002, 4.284, 5.655], [5.262, 9.753, 6.726], [1.362, 9.98, 6.534], [8.335, 0.04, 6.258], [10.143, 5.045, 6.149], [8.124, 0.928, 11.873], [5.351, 8.254, 6.103], [5.659, 4.166, 12.622], [9.046, 10.202, 12.399], [2.798, 0.661, 8.362], [9.812, 4.497, 12.843], [6.259, 9.363, 11.99], [3.31, 1.211, 12.472], [9.176, 7.733, 5.947], [5.084, 4.227, 6.889], [10.095, 8.07, 7.244], [2.203, 3.553, 6.48], [0.196, 9.522, 7.599], [6.27, 3.27, 6.321], [4.989, 9.603, 8.314], [5.295, 2.042, 14.894], [9.394, 0.018, 7.513], [8.516, 1.247, 10.318], [4.214, 3.972, 9.997], [2.123, 1.965, 6.176], [2.102, 5.827, 11.08], [6.564, 0.459, 12.094], [5.45, 3.868, 11.034], [6.756, 10.362, 6.598], [8.835, 9.25, 5.329], [2.351, 7.42, 11.341], [4.742, 8.816, 12.275], [10.26, 2.956, 8.971], [2.582, 0.539, 6.763], [6.294, 7.138, 6.82], [3.122, 9.744, 10.516], [7.734, 7.048, 6.139], [4.585, 5.283, 13.139], [8.479, 3.841, 10.594], [8.49, 3.834, 12.239], [7.202, 4.651, 12.743], [1.77, 5.335, 12.561], [1.342, 1.053, 10.614], [10.331, 5.324, 7.751], [3.165, 2.811, 10.439], [0.883, 5.252, 10.116], [8.761, 2.641, 9.53], [5.435, 2.817, 13.48], [3.7, 4.014, 6.072], [5.692, 8.501, 9.272], [6.572, 1.143, 15.256], [1.803, 7.703, 22.007], [5.3, 1.02, 23.534], [0.052, 1.333, 21.708], [5.299, 3.827, 23.472], [1.803, 2.852, 19.812], [8.804, 2.453, 22.002], [6.255, 10.608, 19.554], [1.421, 5.408, 19.649], [1.8, 1.02, 23.53], [3.165, 4.508, 19.484], [1.882, 0.946, 16.735], [5.304, 9.08, 23.481], [5.304, 7.704, 22.011], [4.502, 8.797, 16.164], [9.005, 7.638, 17.646], [3.554, 10.369, 23.106], [3.442, 6.246, 18.059], [0.054, 10.371, 23.104], [5.243, 4.605, 19.106], [3.552, 1.334, 21.714], [8.803, 6.268, 23.532], [5.298, 6.266, 23.534], [7.057, 9.112, 21.529], [1.804, 5.117, 16.456], [0.052, 6.586, 21.712], [8.188, 1.155, 16.509], [5.972, 6.796, 17.431], [1.801, 6.267, 23.528], [3.552, 6.587, 21.712], [1.799, 3.827, 23.467], [7.052, 6.588, 21.719], [0.054, 4.426, 17.46], [3.546, 3.857, 21.517], [0.05, 5.116, 23.097], [10.018, 0.84, 17.253], [0.052, 9.107, 21.526], [7.221, 1.378, 18.242], [0.16, 3.859, 19.449], [3.548, 5.117, 23.098], [5.301, 2.453, 22.005], [0.658, 9.596, 16.044], [6.982, 9.068, 18.512], [7.054, 10.37, 23.11], [5.52, 2.092, 19.959], [1.801, 2.452, 21.998], [7.17, 7.066, 19.024], [1.806, 9.078, 23.476], [8.801, 3.829, 23.471], [0.047, 3.858, 21.514], [2.787, 9.913, 15.899], [4.962, 4.906, 16.988], [9.706, 8.027, 15.668], [5.384, 7.501, 19.906], [7.05, 3.861, 21.519], [7.053, 1.338, 21.721], [8.804, 9.079, 23.484], [6.838, 3.954, 17.226], [4.608, 10.01, 18.832], [7.051, 5.118, 23.103], [6.935, 3.359, 19.23], [4.427, 8.042, 18.155], [8.766, 2.911, 15.854], [8.807, 1.021, 23.532], [8.702, 4.705, 16.667], [2.977, 3.934, 17.532], [8.393, 9.628, 15.758], [0.57, 8.049, 18.793], [1.073, 4.242, 14.83], [3.561, 9.111, 21.524], [9.582, 8.293, 13.692], [8.804, 7.706, 22.012], [1.025, 7.08, 16.617], [2.49, 8.683, 17.633], [4.62, 5.512, 14.51], [6.454, 9.025, 15.755], [1.368, 7.916, 17.688], [4.854, 3.028, 16.068], [5.789, 5.524, 15.168], [9.026, 6.17, 15.456], [0.641, 0.361, 16.72], [9.723, 7.803, 18.791], [7.331, 8.622, 12.969], [2.482, 9.943, 13.907], [9.186, 7.195, 10.539], [8.687, 9.027, 13.031], [8.858, 2.84, 19.859], [3.254, 0.506, 13.617], [8.97, 7.67, 19.922], [8.134, 5.211, 18.748], [3.494, 5.567, 15.332]]}, "run_times": ["melt and quench of 2 cells with the learned potential PET-MAD, 64 runs (163 atoms): 2,008 to 6,392 s each on 4 vCPUs (AMD EPYC, Intel Xeon).", "r²SCAN relaxation, 120 runs (163 atoms): 135 to 1,587 s each on 16 vCPUs (AMD EPYC, Intel Xeon).", "HSE06 single point, 3 runs (163 atoms): 745 to 1,022 s each on 16 vCPUs (Intel Xeon)."]}